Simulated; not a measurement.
{"material": "amorphous SiO₂/largely crystalline HfO₂ with an oxide layer of 75% Al and 25% Ce", "family": "dipole layers between amorphous silica and largely crystalline hafnia", "design": {"dopant": "Al", "codopant": "Ce", "share": 25}, "added_cations_1e14_per_cm2": {"Al": 5.44, "Ce": 1.81}, "method": "Learned potentials made this structure. NEP89 quenched the two films, and PET-MAD relaxed them, and then, with every mass set to 25 u, melted the middle of the stack at 5000 K, held it at 3200 K for 4.5 ps, cooled it to 1400 K in 9 ps and then to 100 K, and relaxed it. r²SCAN at 500 eV (PAW, Γ point, dipole correction) then relaxed it for up to 12 steps, towards 0.12 eV/Å. Atoms tagged 0 stayed where the potentials put them, and those tagged 2 moved as one body. The undoped stacks' and crystalline oxides' values were calculated beforehand in the DFT code, with the same PAW files. A threshold shift is the vacuum step of a blank, which is the same stack with a layer of HfO₂, less this stack's.", "check_against_measurements": "This method missed its check: for six elements, differences between mean shifts were 0.32 V off, where 0.25 was allowed and predicting no change gives 0.44. That supports a large change's direction, and not its size. The other quantities are unchecked. Measured with Al alone, in other stacks: +40 mV for each 10¹⁴/cm² (Suarez-Segovia et al., IEEE Electron Device Letters), and +0.12 V for 0.56 nm of its oxide (Zheng et al., IEEE Transactions on Electron Devices, 2022). No measured shift was compared for Ce.", "limits": "There is no silicon channel, gate metal or fixed charge, and the layer was put at the interface by hand. The potentials have no explicit long-range electrostatics. PET-MAD's energies favour large dipoles more than r²SCAN's do, so it probably exaggerates differences between layers. The slab's free faces can set its gap. The melt's height is fixed by an assumed volume for each oxide, which the added thickness mostly repeats.", "note": "This is one small glass. Its step scatters from glass to glass by 0.6 to 1.2 V, depending on the layer, so only the mean of many is a prediction. A state's shares are as the DFT code divides it among the atoms, and another division would give other shares.", "zero_of_the_shifts": "The blank only adds HfO₂ to HfO₂, which should shift nothing, yet its vacuum step lies 0.26 ± 0.05 V from that of the stack with no layer, for an unknown cause. So the zero of these shifts is unsure by about that much, and those from the blank were mostly more negative than the measured ones. This layer's mean shift is negative from the blank and positive from the stack with no layer, so the calculation doesn't show which way it moves a threshold.", "threshold_shift_of_all_cells_V": {"mean": -0.021, "standard_error": 0.073, "cells": 122, "mean_from_the_stack_with_no_layer": 0.248}, "r2SCAN": {"vacuum_step_hafnia_less_silica_eV": -2.069, "slab_gap_eV": 1.002, "highest_filled_state_shares": {"O": 0.95, "Si": 0.01, "Hf": 0.02, "Al": 0.01, "Ce": 0.01}, "lowest_empty_state_shares": {"O": 0.04, "Si": 0.0, "Hf": 0.0, "Al": 0.0, "Ce": 0.96}, "threshold_shift_V": 0.409, "largest_force_left_eV_per_angstrom": 0.082, "dopants": {"Al": {"effective_coordination_number": 4.12, "oxygen_bond_angstrom": 1.784, "share_of_its_oxygens_on_Si": 0.45, "share_of_its_oxygens_on_Hf": 0.5}, "Ce": {"effective_coordination_number": 4.05, "oxygen_bond_angstrom": 2.192, "share_of_its_oxygens_on_Si": 0.22, "share_of_its_oxygens_on_Hf": 0.56}}, "Si_O_Si_bridges": 43, "oxygens_on_one_Si": 11, "O_O_bonds": 0}, "structure_from_the_learned_potentials": {"cell_angstrom": [10.5, 10.5, 29.0], "elements": "O O O O O O Si O O O O Si O Si O O O O O O Si Si O O O Si O O Si Si O O Si O O O Si Si O O O Si O Si O Si O O O O O Si Si Si O O Si Si O Si O Si O Si O O O Si O O O Si O Hf Hf O O Hf O Hf Hf O O Hf O O Hf O O O O O Hf Hf Hf O O O O O O Hf O Hf O O O Hf O Hf O Hf Hf Hf O O Hf O O O O O O Hf O O O O O O O O Hf O O O Hf Hf O O Hf Hf O O Al O O O O O O O Al Al Ce O O Ce O Al O O Al Al O", "tags": "011100101001001010101011100101000010110010110100011001110010010011011101122211221122222221111111222122221222111221111121211112221121122121222111111111111111111111111", "positions_angstrom": [[5.513, 0.102, 5.66], [9.638, 0.921, 10.105], [0.02, 5.92, 12.23], [6.307, 7.029, 10.312], [1.048, 9.253, 6.424], [4.401, 6.578, 8.548], [4.312, 3.524, 9.773], [0.268, 1.223, 5.619], [10.284, 8.087, 15.581], [9.171, 1.807, 7.605], [7.974, 6.078, 5.491], [1.387, 8.207, 15.386], [6.774, 4.021, 6.469], [9.333, 6.546, 8.233], [8.106, 0.212, 12.157], [2.059, 8.61, 8.737], [9.95, 8.482, 11.857], [5.366, 3.629, 8.551], [9.394, 6.699, 9.863], [2.837, 3.448, 9.111], [5.128, 7.681, 9.442], [8.251, 4.642, 6.269], [4.461, 4.803, 10.776], [8.035, 6.59, 12.157], [3.068, 1.482, 13.019], [6.03, 10.327, 8.674], [4.247, 4.987, 6.506], [6.388, 0.056, 10.216], [10.263, 1.562, 8.758], [2.485, 8.662, 10.302], [8.074, 7.434, 7.678], [4.642, 2.486, 6.252], [9.298, 1.867, 5.985], [9.106, 3.44, 5.548], [8.58, 6.156, 14.993], [2.879, 0.58, 6.159], [6.587, 10.324, 11.818], [1.561, 5.926, 11.586], [4.71, 0.629, 8.133], [7.489, 8.835, 5.564], [5.591, 0.831, 12.602], [4.408, 0.924, 6.544], [1.867, 7.441, 11.195], [4.428, 1.928, 12.342], [7.22, 0.104, 7.621], [4.328, 5.061, 12.388], [5.75, 8.758, 8.437], [9.016, 5.047, 7.659], [2.831, 7.26, 6.603], [1.461, 2.93, 11.406], [1.948, 9.896, 11.131], [1.318, 0.357, 6.539], [1.547, 7.996, 7.33], [1.467, 3.594, 9.963], [2.732, 5.4, 12.588], [1.388, 5.195, 10.174], [7.268, 7.373, 6.244], [4.265, 6.544, 6.926], [6.398, 8.762, 12.275], [5.257, 3.793, 6.938], [1.049, 0.831, 8.076], [6.521, 7.187, 11.898], [5.643, 7.14, 6.284], [7.098, 10.354, 6.009], [4.499, 2.234, 10.744], [4.092, 8.458, 10.405], [0.276, 7.023, 7.612], [9.339, 1.138, 11.701], [4.345, 5.237, 14.81], [0.24, 3.071, 9.1], [8.124, 0.929, 5.347], [9.476, 7.024, 11.466], [2.121, 2.126, 19.703], [0.476, 1.978, 23.222], [0.476, 7.233, 23.221], [5.729, 3.132, 23.644], [9.783, 3.996, 15.92], [5.665, 2.374, 17.211], [9.23, 8.383, 23.645], [9.227, 9.818, 22.117], [0.517, 0.913, 19.478], [9.161, 7.383, 20.06], [2.221, 8.381, 23.647], [7.476, 7.235, 23.226], [7.476, 0.729, 21.636], [3.975, 0.729, 21.634], [2.226, 4.568, 22.124], [5.726, 8.383, 23.653], [9.226, 5.941, 23.594], [1.944, 7.436, 19.437], [3.946, 2.756, 18.17], [5.684, 5.434, 19.817], [5.736, 9.11, 17.897], [10.115, 6.171, 16.284], [7.504, 1.021, 19.516], [4.263, 8.055, 18.688], [7.48, 3.455, 21.829], [3.976, 5.98, 21.639], [0.479, 5.972, 21.641], [9.185, 10.124, 20.073], [0.478, 3.446, 21.832], [3.976, 7.231, 23.225], [5.723, 0.691, 23.591], [2.225, 9.816, 22.116], [2.257, 8.746, 16.644], [0.476, 8.696, 21.822], [2.229, 5.939, 23.595], [5.728, 4.572, 22.12], [5.26, 2.124, 15.344], [4.082, 1.095, 19.527], [5.863, 4.305, 16.601], [5.726, 9.82, 22.121], [9.23, 4.57, 22.123], [7.591, 6.069, 19.514], [5.771, 10.061, 19.981], [0.47, 4.898, 17.999], [2.203, 3.652, 18.294], [7.616, 10.152, 17.981], [2.224, 3.128, 23.652], [9.352, 2.094, 19.578], [3.976, 3.454, 21.835], [3.357, 5.456, 17.682], [2.211, 4.892, 19.988], [3.815, 6.301, 19.444], [9.02, 2.667, 12.145], [9.225, 0.688, 23.589], [3.977, 8.703, 21.836], [0.476, 0.722, 21.637], [5.858, 2.126, 19.627], [9.18, 4.722, 19.94], [7.475, 5.982, 21.641], [0.58, 2.672, 14.136], [9.086, 8.809, 18.558], [9.226, 3.131, 23.649], [5.724, 5.941, 23.593], [2.451, 10.113, 19.731], [7.476, 1.985, 23.218], [0.367, 6.216, 19.572], [7.475, 8.703, 21.834], [2.225, 0.686, 23.588], [3.975, 1.981, 23.22], [9.244, 3.535, 18.073], [0.41, 9.804, 18.265], [10.256, 7.277, 17.915], [0.86, 9.378, 12.44], [4.8, 0.402, 17.7], [7.649, 2.358, 17.725], [2.223, 3.773, 16.154], [7.237, 7.649, 18.329], [8.227, 5.316, 17.657], [0.544, 2.297, 17.536], [1.635, 6.459, 15.497], [5.361, 3.741, 14.756], [0.729, 2.962, 15.814], [6.597, 6.198, 15.98], [5.432, 6.25, 12.677], [5.762, 8.054, 16.163], [8.95, 4.221, 13.649], [4.738, 3.516, 12.98], [2.058, 8.9, 18.401], [0.178, 0.598, 12.536], [1.643, 8.844, 13.927], [2.993, 5.353, 15.916], [1.414, 1.926, 12.803], [7.01, 4.21, 14.201]]}, "structure_after_r2SCAN": {"cell_angstrom": [10.5, 10.5, 29.0], "elements": "O O O O O O Si O O O O Si O Si O O O O O O Si Si O O O Si O O Si Si O O Si O O O Si Si O O O Si O Si O Si O O O O O Si Si Si O O Si Si O Si O Si O Si O O O Si O O O Si O Hf Hf O O Hf O Hf Hf O O Hf O O Hf O O O O O Hf Hf Hf O O O O O O Hf O Hf O O O Hf O Hf O Hf Hf Hf O O Hf O O O O O O Hf O O O O O O O O Hf O O O Hf Hf O O Hf Hf O O Al O O O O O O O Al Al Ce O O Ce O Al O O Al Al O", "tags": "011100101001001010101011100101000010110010110100011001110010010011011101122211221122222221111111222122221222111221111121211112221121122121222111111111111111111111111", "positions_angstrom": [[5.513, 0.102, 5.66], [9.637, 0.895, 10.092], [0.047, 5.947, 12.191], [6.351, 7.02, 10.254], [1.048, 9.253, 6.424], [4.401, 6.578, 8.548], [4.314, 3.554, 9.79], [0.268, 1.223, 5.619], [10.474, 8.248, 15.447], [9.171, 1.807, 7.605], [7.974, 6.078, 5.491], [1.582, 8.367, 15.24], [6.774, 4.021, 6.469], [9.333, 6.546, 8.233], [8.125, 0.246, 12.174], [2.059, 8.61, 8.737], [9.982, 8.516, 11.83], [5.366, 3.629, 8.551], [9.405, 6.712, 9.854], [2.837, 3.448, 9.111], [5.143, 7.674, 9.429], [8.251, 4.642, 6.269], [4.424, 4.798, 10.844], [8.072, 6.625, 12.126], [3.109, 1.515, 12.995], [6.03, 10.327, 8.674], [4.247, 4.987, 6.506], [6.432, 0.064, 10.202], [10.263, 1.562, 8.758], [2.523, 8.683, 10.276], [8.074, 7.434, 7.678], [4.642, 2.486, 6.252], [9.298, 1.867, 5.985], [9.106, 3.44, 5.548], [8.834, 6.258, 14.808], [2.879, 0.58, 6.159], [6.62, 10.326, 11.795], [1.595, 5.955, 11.536], [4.71, 0.629, 8.133], [7.489, 8.835, 5.564], [5.598, 0.797, 12.576], [4.408, 0.924, 6.544], [1.878, 7.485, 11.19], [4.473, 1.922, 12.291], [7.22, 0.104, 7.621], [4.336, 5.082, 12.511], [5.75, 8.758, 8.437], [9.016, 5.047, 7.659], [2.831, 7.26, 6.603], [1.457, 2.99, 11.398], [1.98, 9.951, 11.048], [1.318, 0.357, 6.539], [1.547, 7.996, 7.33], [1.468, 3.623, 9.938], [2.705, 5.413, 12.58], [1.39, 5.231, 10.127], [7.268, 7.373, 6.244], [4.265, 6.544, 6.926], [6.454, 8.764, 12.234], [5.257, 3.793, 6.938], [1.049, 0.831, 8.076], [6.561, 7.196, 11.832], [5.643, 7.14, 6.284], [7.098, 10.354, 6.009], [4.506, 2.213, 10.698], [4.121, 8.447, 10.413], [0.276, 7.023, 7.612], [9.362, 1.136, 11.678], [4.393, 5.202, 14.453], [0.224, 3.073, 9.114], [8.124, 0.929, 5.347], [9.503, 7.062, 11.438], [2.352, 2.364, 19.549], [0.726, 2.252, 23.041], [0.726, 7.507, 23.039], [5.979, 3.405, 23.462], [9.981, 4.152, 15.809], [5.909, 2.571, 17.072], [9.48, 8.657, 23.464], [9.477, 10.092, 21.935], [0.759, 1.138, 19.288], [9.423, 7.648, 19.906], [2.471, 8.654, 23.465], [7.726, 7.508, 23.044], [7.726, 1.003, 21.454], [4.225, 1.003, 21.452], [2.476, 4.841, 21.942], [5.977, 8.656, 23.472], [9.477, 6.214, 23.413], [2.182, 7.667, 19.271], [4.172, 2.97, 17.998], [5.921, 5.73, 19.589], [5.984, 9.335, 17.715], [10.345, 6.342, 16.139], [7.756, 1.255, 19.343], [4.415, 8.337, 18.457], [7.73, 3.729, 21.648], [4.226, 6.254, 21.457], [0.729, 6.246, 21.46], [9.428, 10.38, 19.883], [0.728, 3.72, 21.65], [4.226, 7.505, 23.044], [5.973, 0.965, 23.409], [2.475, 10.09, 21.934], [2.473, 8.916, 16.469], [0.726, 8.97, 21.641], [2.479, 6.212, 23.414], [5.978, 4.845, 21.938], [5.624, 2.179, 15.217], [4.309, 1.332, 19.358], [5.944, 4.482, 16.347], [5.976, 10.093, 21.94], [9.48, 4.843, 21.941], [7.837, 6.347, 19.338], [6.026, 10.284, 19.793], [0.7, 5.107, 17.839], [2.433, 3.861, 18.136], [7.863, 10.408, 17.785], [2.474, 3.402, 23.47], [9.592, 2.34, 19.44], [4.227, 3.728, 21.653], [3.581, 5.673, 17.451], [2.477, 5.14, 19.793], [4.041, 6.539, 19.221], [9.075, 2.687, 12.097], [9.475, 0.962, 23.408], [4.227, 8.976, 21.655], [0.726, 0.996, 21.456], [6.094, 2.349, 19.452], [9.415, 4.987, 19.759], [7.725, 6.255, 21.46], [0.639, 2.71, 14.066], [9.339, 9.052, 18.381], [9.477, 3.404, 23.467], [5.974, 6.214, 23.412], [2.703, 10.355, 19.564], [7.727, 2.259, 23.037], [0.61, 6.46, 19.399], [7.725, 8.976, 21.653], [2.475, 0.96, 23.406], [4.225, 2.255, 23.038], [9.468, 3.769, 17.953], [0.688, 9.996, 18.114], [10.447, 7.463, 17.753], [0.908, 9.421, 12.345], [5.028, 0.613, 17.536], [7.88, 2.617, 17.583], [2.385, 3.928, 15.991], [7.473, 7.939, 18.218], [8.409, 5.547, 17.467], [0.752, 2.472, 17.425], [1.835, 6.623, 15.335], [5.582, 3.779, 14.583], [0.9, 3.082, 15.708], [6.865, 6.33, 15.707], [5.478, 6.299, 12.62], [6.034, 8.174, 16.022], [9.16, 4.255, 13.534], [4.87, 3.467, 12.911], [2.391, 9.112, 18.231], [0.211, 0.623, 12.499], [1.808, 8.982, 13.781], [3.167, 5.48, 15.701], [1.465, 1.931, 12.738], [7.192, 4.37, 14.056]]}, "run_times": ["melt and quench of 2 cells with the learned potential PET-MAD, 64 runs (165 atoms): 2,062 to 5,563 s each on 4 vCPUs (AMD EPYC, Intel Xeon).", "r²SCAN relaxation, 128 runs (165 atoms): 349 to 7,947 s each on 16 vCPUs (AMD EPYC, Intel Xeon).", "HSE06 single point, 4 runs (165 atoms): 695 to 924 s each on 16 vCPUs (AMD EPYC)."]}